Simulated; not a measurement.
{"formula": "La2Ni2Sb", "space_group": "P4/mbm", "property": "plasma frequency and Fermi velocity", "method": {"name": "r²SCAN", "program": "The DFT code and BoltzTraP2 26.3.1", "known_error": "In our tests on 28 metals, its plasma frequencies missed the measured ones by 13% in the median and were mostly too high, most of all in the magnets Fe and FeSn, at 1.7 and 2.6 times the measured."}, "notes": ["BoltzTraP2 interpolated the bands from 240 irreducible k-points. The sums over the Fermi surface are at 300 K, without spin–orbit coupling. The plasma frequency is Drude's, unscreened. All electrons are taken to have one mean free path λ, which isn't calculated. Correlations that make electrons heavier are left out."], "values": {"plasma_frequency_eV": 3.1, "rms_fermi_velocity_1e5_m_per_s": 3.34, "resistivity_times_mean_free_path_1e-16_ohm_m2": 18.4, "lowest_plasma_frequency_eV": 2.53, "highest_plasma_frequency_eV": 3.35, "resistivity_times_mean_free_path_along_best_axis_1e-16_ohm_m2": 15.2, "resistivity_times_mean_free_path_along_worst_axis_1e-16_ohm_m2": 31.3}, "structure": {"cell": {"a": 7.382, "c": 4.102}, "sites": [["La", "4g", 0.1829, 0.6829, 0], ["Ni", "4h", 0.384, 0.884, 0.5], ["Sb", "2b", 0, 0, 0.5]], "relaxed_in": "r²SCAN", "starting_structure": "a calculated one from the Alexandria database"}, "ground_state": {"method": "r²SCAN", "program": "dft", "energy_above_hull_meV_per_atom": 152, "magnetic_order": "none"}, "notes_on_the_results": {"notes": ["The plasma frequency is 3.35 eV in the ab plane and 2.53 along c, with a root mean square of 3.10. On their own k-mesh, these sums have 0.74 states per eV and atom at the Fermi level.", "The resistivity times λ is 15.2 × 10⁻¹⁶ Ω m² in the ab plane and 31.3 along c, with a harmonic mean of 18.4."]}, "run_times": {"this_property": ["r²SCAN single point with band energies (10 atoms, 192 k-points, bands at 48 k-points): 30 s on 4 vCPUs (AMD EPYC).", "r²SCAN single point with band energies, 4 runs (10 atoms, 192 k-points): from 14 s (bands at 110 k-points) to 20 s (bands at 320 k-points) on 16 vCPUs (AMD EPYC), summing to 69 s.", "BoltzTraP2, band interpolation and Boltzmann transport, 3 runs (10 atoms, 10 bands): from 4 s (48 irreducible k-points) to 4 s (240 irreducible k-points) on 4 vCPUs (AMD EPYC), summing to 12 s.", "Together these used 21 vCPU-minutes."]}}